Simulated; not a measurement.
{"formula": "Co3Ni2Pd2", "space_group": "C2/m", "property": "electric field gradients and quadrupole couplings", "method": {"name": "r²SCAN", "program": "our DFT code", "known_error": "In our tests on 74 crystals, none a known magnet or with a U, 83 quadrupole couplings lay typically 10% from the measured ones, but small ones can be far off, and in four salts with nearly degenerate d orbitals Fe's Mössbauer splittings were mostly 1.6 to 3 times too large."}, "notes": ["The gradients are for atoms at rest. Vzz is the tensor's principal value of largest size. A coupling is the size of eQVzz/h, for the isotope's tabulated quadrupole moment Q (Stone, IAEA, INDC(NDS)-0833, 2021). A site's number counts its element's sites in the structure's order.", "The gradient at Pd is what is left of large parts that cancel. In our repeats of gradients over 0.3 × 10²¹ V/m² that passed our other checks, our DFT code's and VASP's sizes differed by over a quarter at 3 of 36 sites of Pd and 12 of 55 of Pt.", "The gradient at Ni is less sure than the known error says. In our repeats of gradients over 0.3 × 10²¹ V/m² that passed our other checks, our DFT code's and VASP's sizes differed by over a quarter at 17 of 48 sites of Ni and 12 of 44 of Ir, against 4% of all others.", "The gradients are those of the magnetic state, whose order, uneven filling of the orbitals or slight distortion can give a site a gradient or an asymmetry that the structure's symmetry forbids. Where it makes a site's atoms differ, the largest is given. An NQR line leaves out the hyperfine field of that order, which would split it.", "The remaining notes are on the crystal's structure and ground state.", "r²SCAN puts the magnetic metals Cr, Fe and Co too low in energy beside many of their compounds, so one that has been made can seem unstable, most of all where that element is among its competing phases.", "r²SCAN can give a metal moments that are too large, or that the real one lacks, and can choose the wrong order."], "caution": "Some of these results are doubtful; see the notes after them.", "values": {"sites": {"Co1": {"Vzz_1e21_V_per_m2": -0.52, "asymmetry": 0.13, "Vzz_axis": "at 67° to its shortest bond (to Ni)", "isotope": "59Co", "quadrupole_coupling_size_MHz": 5.28, "highest_NQR_line_MHz": 1.13}, "Co2": {"Vzz_1e21_V_per_m2": -1.25, "asymmetry": 0.32, "Vzz_axis": "along b", "isotope": "59Co", "quadrupole_coupling_size_MHz": 12.7, "highest_NQR_line_MHz": 2.69}, "Ni": {"Vzz_1e21_V_per_m2": 1.36, "asymmetry": 0.92, "isotope": "61Ni", "quadrupole_coupling_size_MHz": 5.34, "highest_NQR_line_MHz": 3.02}, "Pd": {"Vzz_1e21_V_per_m2": 1.52, "asymmetry": 0.17, "isotope": "105Pd", "quadrupole_coupling_size_MHz": 24.3, "highest_NQR_line_MHz": 7.23}}}, "structure": {"cell": {"a": 9.189, "b": 2.86, "c": 6.542, "beta": 97.08}, "sites": [["Co", "2a", 0, 0, 0], ["Co", "4i", 0.2913, 0, 0.8757], ["Ni", "4i", 0.4098, 0, 0.2568], ["Pd", "4i", 0.1297, 0, 0.4156]], "relaxed_in": "r²SCAN", "starting_structure": "a calculated one from the Alexandria database"}, "ground_state": {"method": "r²SCAN", "program": "our DFT code", "energy_above_hull_meV_per_atom": 66, "magnetic_order": "ferromagnetic"}, "notes_on_the_results": {"notes": ["By Löwdin's projections, Co1's d orbitals hold 7.68 electrons, and dxy + dx²−y² − (dxz + dyz)/2 − dz² is −0.03, with z along the axis of Vzz; Co2's d orbitals hold 7.66 electrons, and dxy + dx²−y² − (dxz + dyz)/2 − dz² is −0.04, with z along the axis of Vzz. These counts move charge from anions to cations, so they compare only between sites with like neighbours, and to about 0.03 electron. A positive imbalance makes Vzz more positive, but uneven p orbitals, which aren't counted, often outweigh it.", "At Ni and Pd, a coarser mesh of k-points may change the gradient by up to a quarter, or by 0.04 × 10²¹ V/m² where it is small.", "Where the asymmetry is near 1, Vzz's sign and axis say little.", "The remaining notes are on the crystal's structure and ground state.", "The crystal's relaxation moved far from the starting structure."]}, "run_times": {"this_property": ["Our DFT code, r²SCAN single point with electric field gradients, 2 runs (7 atoms, spin-polarised): 94 s (2,400 k-points) and 4.0 min (4,704 k-points) on 16 vCPUs (AMD EPYC).", "Our DFT code, r²SCAN single point (7 atoms, 1,152 k-points, spin-polarised): 62 s on 16 vCPUs (AMD EPYC).", "Together these used 1.8 vCPU-hours."]}}